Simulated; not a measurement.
{"formula": "Y5Te2", "space_group": "C2/c", "property": "plasma frequency and Fermi velocity", "method": {"name": "r²SCAN+rVV10", "program": "The DFT code and BoltzTraP2 26.3.1", "known_error": "In our tests on 28 metals, its plasma frequencies missed the measured ones by 13% in the median and were mostly too high, most of all in the magnets Fe and FeSn, at 1.7 and 2.6 times the measured."}, "notes": ["BoltzTraP2 interpolated the bands from 2082 irreducible k-points. The sums over the Fermi surface are at 300 K, without spin–orbit coupling. The plasma frequency is Drude's, unscreened. All electrons are taken to have one mean free path λ, which isn't calculated. Correlations that make electrons heavier are left out.", "These are the figures of the magnetic order that is given, and can change much with that order."], "structure": {"cell": {"a": 16.757, "b": 7.001, "c": 7.364, "beta": 95.81}, "sites": [["Y", "4e", 0, 0.1357, 0.25], ["Y", "8f", 0.0989, 0.4294, 0.9385], ["Y", "8f", 0.2231, 0.1326, 0.2887], ["Te", "8f", 0.1087, 0.1704, 0.6043]], "relaxed_in": "r²SCAN+rVV10", "starting_structure": "a calculated one from the Alexandria database"}, "values": {"plasma_frequency_eV": 1.38, "rms_fermi_velocity_1e5_m_per_s": 1.75, "resistivity_times_mean_free_path_1e-16_ohm_m2": 48.1, "lowest_plasma_frequency_eV": 1.15, "highest_plasma_frequency_eV": 1.56, "resistivity_times_mean_free_path_along_best_axis_1e-16_ohm_m2": 38.2, "resistivity_times_mean_free_path_along_worst_axis_1e-16_ohm_m2": 65.6}, "ground_state": {"method": "r²SCAN+rVV10", "program": "dft", "energy_above_hull_meV_per_atom": null, "magnetic_order": "antiferromagnetic", "kind_of_order_is_decided_in_this_method": false}, "notes_on_the_results": {"notes": ["The plasma frequency is 1.56 eV at 20° from the normal to the ab plane, 1.39 along b and 1.15 at 2° from [10−1], with a root mean square of 1.38. On their own k-mesh, these sums have 0.73 states per eV and atom at the Fermi level.", "The resistivity times λ is 38.2 × 10⁻¹⁶ Ω m² at 19° from the normal to the ab plane, 47.9 along b and 65.6 at 19° from a, with a harmonic mean of 48.1.", "The remaining notes are on the crystal's structure and ground state.", "The magnetic order is undecided, since the lowest states are too close to rank with confidence. The spin density's absolute value adds up to 1.77 μB per formula unit, and the moments within atomic spheres, without their signs, to 0.42. Before it's relaxed, this state lies 3.4 meV per atom below the one without spin, and 3.4 on a finer k-mesh. DFT often gives a metal weak moments that the real one lacks, so this one's may not be real.", "The lowest ferrimagnetic state lies level with this one, with the full k-points and before either is relaxed.", "The energy above the hull has no value, since the competing phases weren't searched for spins that no one atom holds, which could lower them too. The crystal's state without spin lies at least 99 meV per atom above the hull, by our list of measured and predicted phases in the same method, and perhaps much more."]}, "run_times": {"this_property": ["r²SCAN+rVV10 single point with band energies, 9 runs (14 atoms, 288 k-points, spin-polarised): from 2.2 min (bands at 98 k-points) to 16 min (bands at 320 k-points) on 16 vCPUs (Intel Xeon), summing to 49 min.", "BoltzTraP2, band interpolation and Boltzmann transport, 4 runs (14 atoms, 18 bands): from 5 s (98 irreducible k-points) to 30 s (2,082 irreducible k-points) on 4 vCPUs, summing to 48 s.", "Together these used 13 vCPU-hours."]}}